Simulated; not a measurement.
{"formula": "PdCu5Zn6", "space_group": "Cmmm", "property": "optical response and colour of a metal", "method": {"name": "r²SCAN", "program": "dft", "known_error": "In our tests on 21 metals, its reflectance near 633 nm missed the measured one by 4 percentage points in the median, but by 19 to 28 in copper, TiN and AuAl₂, and in an earlier test by 38 in VN."}, "notes": ["The spectrum is that of independent particles, without local fields or spin–orbit coupling. The free electrons' damping isn't calculated, but taken as 0.1 eV. The transitions between bands are smeared by 0.1 eV, and their lifetimes, which would smooth peaks and dips, are left out.", "A reflectance is a flat surface's at normal incidence, and the colour is that of its mirror reflection in daylight. They and ε are means over polarisations. The film is free-standing and has that mean ε, and the sunlight is AM1.5G. The sphere is far smaller than the wavelength, and a value for a range is a mean over photon energy. The dip is the lowest clear local minimum from 390 to 750 nm, and its place is only rough.", "r²SCAN puts the filled d bands of Cu too high, so any transitions from them begin too low, in a true metal by some tenths of an eV.", "The lowest plasmon is taken as the first energy at which ε₁ rises through zero with an ε₂ under 2, or under 5 if that zero is sharp. The strongest peak of energy loss can lie far higher. Over 8 eV ε₁ often grazes zero, so the plasmon can be many eV wide, and another zero could have counted. Its energy hasn't been tested against measurement."], "structure": {"cell": {"a": 3.937, "b": 11.84, "c": 6.564}, "sites": [["Pd", "2a", 0, 0, 0], ["Cu", "2d", 0, 0, 0.5], ["Cu", "4i", 0, 0.3295, 0], ["Cu", "4j", 0, 0.3322, 0.5], ["Zn", "4l", 0, 0.5, 0.257], ["Zn", "8n", 0, 0.1678, 0.2545]], "relaxed_in": "r²SCAN", "starting_structure": "a calculated one from the Alexandria database"}, "values": {"unscreened_plasma_energy_of_free_electrons_eV": 8.35, "least_unscreened_plasma_energy_over_polarisations_eV": 7.91, "polarisation_of_plasmon_and_onset": "along a", "lowest_plasmon_eV": 12.85, "interband_onset_eV": null, "reflectance_percent": {"450 nm": 41, "550 nm": 83, "633 nm": 93, "650 nm": 94}, "permittivity_at_633_nm": {"ε1": -16, "ε2": 2.2}, "dip_in_reflectance": {"wavelength_nm": 480, "reflectance_percent": 39}, "interband_ε2": {"0.5 eV": 105, "0.75 eV": 26, "1 eV": 9.1, "1.25 eV": 4.4, "1.5 eV": 2.4, "2 eV": 1.3, "3 eV": 9.6, "5 eV": 5.9}, "plasmonic_quality_−ε1/ε2_at_633_nm": 6.9, "colour_CIELAB": {"L*": 91, "a*": 5, "b*": 34, "C*": 34}, "sunlight_absorbed_by_an_opaque_piece_percent": 17, "daylight_through_a_10_nm_film_percent": 61, "width_of_hyperbolic_range_eV": 0.0, "absorption_of_a_small_sphere_in_water_um2_per_um3": {"400 to 700 nm": 29, "700 to 1350 nm": 0.6}, "mean_interband_ε2_from_800_to_2500_nm": 21}, "ground_state": {"method": "r²SCAN", "program": "dft", "energy_above_hull_meV_per_atom": 13, "magnetic_order": "none"}, "notes_on_the_results": {"notes": ["The free electrons' plasma energy is 8.35 eV (8.8 along a, 7.9 along b and 8.3 along c). The plasmon is given for light polarised along a, where the crystal conducts best. With the transitions between bands, the lowest plasmon lies at 12.85 eV, where that polarisation's ε₁ rises through zero and ε₂, with the free electrons' part, is 1.4.", "Up to 8 eV, the mean ε₂ of the transitions between bands has a local peak of 9.6 at 3.0 eV. For light polarised along a, the ε₂ of the transitions between bands is already over 1 at 0.3 eV, the lowest energy that is looked at, so no onset is given. But it falls under 1 higher up. Counting only energies below 5 eV, it stays there longest from 1.83 eV, and that stretch ends at 2.03 eV. A clear window, in which it stays under 1 just above the plasmon, is looked for only where the plasmon lies under 5 eV.", "Between 0.5 and 5 eV, a small sphere of it in water absorbs with its most prominent peak at 2.39 eV, where its cross-section for each volume is 75 μm² per μm³ and ε is −4.0 + 3.1i. The sphere's plasmon needs ε₁ near −3.5 and a small ε₂.", "The remaining notes are on the crystal's structure and ground state.", "The crystal's relaxation began in space group C2/m with 12 atoms in the primitive cell, and ended within 0.03 Å of the higher symmetry of space group Cmmm."]}, "run_times": {"this_property": ["r²SCAN single point with independent-particle optics (12 atoms, 384 k-points, 149 bands, k·p interpolation between the k-points): 3.7 min on 4 vCPUs (AMD EPYC)."]}}